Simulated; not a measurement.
{"formula": "BaCuSeF", "space_group": "P4/nmm", "property": "Seebeck coefficient against doping and temperature", "of": {"carriers": "electrons"}, "method": {"name": "Boltzmann equation at a constant relaxation time, on r²SCAN's bands with spin–orbit coupling", "program": "The DFT code and BoltzTraP2 26.3.1", "known_error": "In our only tests with gaps over 1 eV in r²SCAN, on three oxides and TiCoSb, whose gaps reach 2.2 eV, it fell short of all 14 measured coefficients, typically by a third. Our checks add no k-points between the lines that a note describes, so a value can occasionally be off by several times what they show, above all where many bands cross near an edge, as in a supercell."}, "notes": ["Each mass is that of one parabolic band with as many electrons and the same conductivity or Seebeck coefficient.", "The values without an axis are for grains of all orientations side by side.", "While one sign of carrier conducts, the coefficient depends on how the relaxation time changes with energy, and not on its length. The second set of values has scattering in proportion to the density of states, which in doped crystals missed measurements by more, nearly always falling short, and sometimes had the wrong sign.", "Doping only moves the Fermi level in the static crystal's bands, which is crude at 10²¹ per cm³. Phonon drag and polarons are left out, and whether the crystal can be so doped or so heated isn't calculated.", "The remaining notes are on the crystal's structure and ground state.", "r²SCAN puts Cu's and Ag's filled d levels too high, so such a compound's gap is typically 0.6 to 1.1 eV too narrow, and can close."], "caution": "Some of these results are doubtful; see the notes after them.", "values": {"net_doping_per_cm3": [1e+18, 1e+19, 1e+20, 1e+21], "seebeck_coefficient_microvolt_per_K": {"300 K": [-408, -216, -70, null], "600 K": [-498, -303, -129, null], "900 K": [-556, -359, -177, null]}, "seebeck_coefficient_with_scattering_by_density_of_states_microvolt_per_K": {"300 K": [-364, -176, -44, null], "600 K": [-449, -255, -85, null], "900 K": [-498, -302, -119, null]}, "seebeck_coefficient_by_axis_microvolt_per_K": {"a": {"300 K": [-407, -216, -69, null], "600 K": [-498, -302, -129, null], "900 K": [-556, -359, -177, null]}, "c": {"300 K": [-411, -220, -72, null], "600 K": [-502, -307, -131, null], "900 K": [-560, -363, -180, null]}}, "conductivity_over_relaxation_time_1e18_per_ohm_m_s": {"300 K": [0.065, 0.64, 6.1, null], "600 K": [0.062, 0.62, 6.0, null], "900 K": [0.06, 0.6, 5.8, null]}, "conductivity_over_relaxation_time_by_axis_1e18_per_ohm_m_s": {"a": {"300 K": [0.087, 0.86, 8.2, null], "600 K": [0.083, 0.83, 8.0, null], "900 K": [0.08, 0.8, 7.7, null]}, "c": {"300 K": [0.021, 0.21, 2.1, null], "600 K": [0.021, 0.21, 2.0, null], "900 K": [0.02, 0.2, 2.0, null]}}, "undoped_seebeck_coefficient_microvolt_per_K": {"900 K": -500}, "undoped_seebeck_coefficient_with_scattering_by_density_of_states_microvolt_per_K": {"900 K": -913}, "undoped_seebeck_coefficient_by_axis_microvolt_per_K": {"a": {"900 K": -448}, "c": {"900 K": -1056}}, "undoped_conductivity_over_relaxation_time_1e18_per_ohm_m_s": {"900 K": 0.00023}, "undoped_conductivity_over_relaxation_time_by_axis_1e18_per_ohm_m_s": {"a": {"900 K": 0.00032}, "c": {"900 K": 5.9e-05}}, "undoped_carriers_of_each_sign_per_cm3": {"900 K": 2900000000000000.0}, "fermi_level_above_the_conduction_band_bottom_eV": {"300 K": [-0.06, 0.01, 0.15, null], "600 K": [-0.17, -0.05, 0.13, null], "900 K": [-0.3, -0.12, 0.1, null]}, "conductivity_mass_in_electron_masses": {"300 K": [0.44, 0.44, 0.46, null], "600 K": [0.45, 0.45, 0.47, null], "900 K": [0.47, 0.47, 0.49, null]}, "seebeck_mass_in_electron_masses": {"300 K": [0.51, 0.51, 0.52, null], "600 K": [0.52, 0.52, 0.53, null], "900 K": [0.54, 0.54, 0.56, null]}, "highest_power_factor_over_relaxation_time_1e10_W_per_m_K2_s": {"300 K": 3.5, "600 K": 10, "900 K": 24}, "doping_at_that_power_factor_per_cm3": {"300 K": 3e+19, "600 K": 1e+20, "900 K": 9e+20}, "seebeck_coefficient_at_that_power_factor_microvolt_per_K": {"300 K": -135, "600 K": -124, "900 K": -75}, "with_a_coefficient_of_at_least_100_microvolt_per_K": {"highest_power_factor_over_relaxation_time_1e10_W_per_m_K2_s": {"900 K": 21}, "doping_at_that_power_factor_per_cm3": {"900 K": 4e+20}, "seebeck_coefficient_at_that_power_factor_microvolt_per_K": {"900 K": -101}}, "gap_of_these_bands_eV": 1.68}, "structure": {"origin_choice": 2, "cell": {"a": 4.221, "c": 9.17}, "sites": [["Ba", "2c", 0.25, 0.25, 0.3288], ["Cu", "2a", 0.75, 0.25, 0], ["Se", "2c", 0.25, 0.25, 0.8483], ["F", "2b", 0.75, 0.25, 0.5]], "relaxed_in": "r²SCAN", "starting_structure": "a calculated one from the Materials Project"}, "ground_state": {"method": "r²SCAN", "program": "dft", "energy_above_hull_meV_per_atom": 0, "magnetic_order": "none"}, "notes_on_the_results": {"notes": ["The bands have a gap of 1.68 eV, against a gap of 1.73 eV without spin–orbit coupling.", "Within 0.3 eV of their bottom, the conduction bands have minima at Γ (one valley) and at Γ (one valley, 0.28 eV higher).", "The sums count the calculated bands' states within 1.2 eV of the band edges, with BoltzTraP2's limit on the Fermi function's argument (fd._FD_XMAX) set to 60. For the second set, our script finds the mean squared velocity at each energy in bins of 0.005 meV, on up to eight randomly shifted k-meshes.", "BoltzTraP2 interpolated the bands from 391 k-points that symmetry leaves distinct, and misses further points near the edges by about 1 meV. The crystal's lattice planes lie up to 9.2 Å apart, so each k-point near a band edge was put on a line of 16 across the zone, at right angles to those planes. As a check, the sums were repeated with lines of half as many, and with a Fourier series that is smoother from one line to the next, each time with other random shifts. That changes the given tables of Seebeck coefficients and conductivities by 1% or less, with a coefficient's size taken as at least 86 μV/K and at most 500.", "The undoped values hang on the gap, and the coefficient above all on the assumption that electrons and holes have the same relaxation time. At 900 K they hold only for a perfect crystal, since a real one's defects can outnumber so few carriers. At 300 and 600 K so few carriers cross the gap that they aren't given.", "A null Seebeck coefficient at one doping is where the Fermi level would lie over 0.5 eV beyond the gap, which wasn't calculated.", "The highest power factor is sought among the dopings of 10¹⁷ to 10²¹ per cm³ that give the coefficient the carriers' own sign, and leave the Fermi level within 0.5 eV of the gap. At 900 K it is still rising at one of those limits. At 900 K its coefficient is under 100 μV/K in size, so the carriers' own conduction of heat would leave a poor thermoelectric."]}, "run_times": {"this_property": ["r²SCAN+SOC single point with band energies, 3 runs (8 atoms, 64 k-points): from 12 s (bands at 40 k-points) to 12 s (bands at 45 k-points) on 16 vCPUs (AMD EPYC), summing to 36 s.", "r²SCAN+SOC single point with band energies, 2 runs (8 atoms, 64 k-points, bands at 135 k-points): 73 s to 2.0 min each on 4 vCPUs (Intel Xeon).", "BoltzTraP2, band interpolation and Boltzmann transport, 3 runs (8 atoms, 8 bands): from 25 s to 30 s (both of those: 391 irreducible k-points) on 4 vCPUs (AMD EPYC), summing to 81 s.", "BoltzTraP2, band interpolation and search for valleys (8 atoms, 8 bands, 127 irreducible k-points): 2 s on 4 vCPUs (AMD EPYC).", "Together these used 28 vCPU-minutes."]}}